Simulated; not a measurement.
{"step": "Ge–H + NH₃ → Ge–NH₂ + H₂", "site": "a dangling bond on Ge, backed by three Ge", "place": "0.9 Å into the Ge from interface 1, Ge(001) under GeO₂", "stack": "GeO₂ on Ge(001)", "series": ["a molecule that takes the H off one passivated site (at H98, a dangling bond on Ge, backed by three Ge) in a stack of GeO₂ on Ge(001), by the molecule", "the step X–H + NH₃ → X–NH₂ + H₂ (X is the site's own atom), at the dangling bonds in a stack of GeO₂ on Ge(001)"], "model": "The clean cell has 193 atoms and is 11.4 × 11.4 Å in the plane. It repeats 18 Å of Ge and 11 Å of amorphous GeO₂, with no vacuum. In the plane the Ge has r²SCAN's lattice constant (a = 5.677 Å). The film is one small, fully bonded network of about 3.6 g/cm³, which stands in for the glass. The channel's atoms with one, two and three bonds to O number 4, 4 and 0 at interface 1, and 1, 4 and 3 at interface 2. The cell is one of 48 networks that were annealed by switching bonds under a model of springs, with six H atoms on chosen sorts of site. The learned potential PET-MAD relaxed the lowest, and r²SCAN chose among eight for a low energy, a clean gap, a small field in the channel and a usual density. The cell was aged until 47 anneals and pushes with PET-MAD proposed nothing that r²SCAN put 0.01 eV lower. r²SCAN then relaxed its atoms and its period. A real interface has many local structures, and this is only one.", "method": "Plane-wave PAW DFT in our DFT code, with waves that fade out about a cutoff of 510 eV and end at 561, the one k-point (¼, ¼, ¼) and 0.01 eV of Gaussian smearing. A model of springs sketched routes for this step, with its possible partners and the sides from which they meet. A learned potential followed those, and proposed 3 routes. The meta-GGA r²SCAN took a single point at each one's top, and relaxed the ends of each, with all atoms free in a fixed lattice. It ran a climbing-image nudged elastic band of five inner images on 2 of them, and the one with about the lowest top is given, with a preference for the named bonds and for low ends. The screened hybrid HSE06 then relaxed that route's ends and band again. The values in the double range-separated hybrid HISS are single points on HSE06's structures. The values in r²SCAN+rVV10 and the GGA RPBE are single points on r²SCAN's structures. The periodic images of each stage's fitted dipole are removed by this study's own model of layered dielectrics. Every functional's start, top and end were solved with a search for lower electronic states. This is one step at one site of one model, and another mechanism can be lower. The energies have no vibrations, tunnelling or temperature.", "known_errors": "Against 10 measured activation energies of H₂'s reaction with dangling bonds and of the H's loss, with zero-point terms, HSE06 was 0.35 eV off on average (16% of their size). That missed our marks, but beat predicting no change between like cases. The others' mean misses were: HISS 0.36 eV (17%), r²SCAN 0.39 eV (18%). At the Si and Ge of a channel, its barriers counted from H₂ in the gas were on average 0.33 eV too low (21%), and its energies to free an H atom 0.48 eV too high (18%). Some of the measured barriers count from H₂ dissolved in the oxide, which could move that first error by 0.1 eV (6%) either way. Those are all in Si, SiGe, SiC or SiO₂, and no other material's, passivant's or step's energy was checked. In 162 cases drawn at random, a wider search from another seed found a top over 0.1 eV lower in r²SCAN for 11, by up to 1.05 eV (65% of its barrier). In 124 cases, VASP's r²SCAN barrier on the same structures differed by 0.01 eV on average (0.9%).", "notes": ["In HSE06 and r²SCAN the program warned that an end may lie above its minimum, which would make the barrier from it too low."], "conventions": "The reaction energy is the end's less the start's. Each is this route's own local minimum, with the reactants or the products side by side, and their lowest form can lie well under it. Atoms keep their numbers in the clean stack, but for added ones and the site's own H, which follow those, and z runs across the layers. Each near atom is given in one periodic image, so a bond may cross the cell's edge. An IAO charge is an atom's charge in our DFT code's intrinsic atomic orbitals.", "bonds_in_HSE06": {"broken": ["Ge93–H194", "N195–H198"], "formed": ["Ge93–N195", "H194–H198"]}, "barrier_eV": {"HSE06": 1.88, "HISS": 2.03, "r²SCAN": 1.84, "r²SCAN+rVV10": 1.83, "RPBE": 1.78}, "reverse_barrier_eV": {"HSE06": 1.66, "HISS": 1.83, "r²SCAN": 1.61, "r²SCAN+rVV10": 1.59, "RPBE": 1.65}, "reaction_energy_eV": {"HSE06": 0.21, "HISS": 0.2, "r²SCAN": 0.22, "r²SCAN+rVV10": 0.24, "RPBE": 0.13}, "eV over the neutral passivated site alone and NH₃ in the gas": {"start": {"HSE06": 0.7, "HISS": 0.64, "r²SCAN": 0.4, "r²SCAN+rVV10": 0.12, "RPBE": 1.24}, "top": {"HSE06": 2.58, "HISS": 2.67, "r²SCAN": 2.24, "r²SCAN+rVV10": 1.95, "RPBE": 3.03}, "end": {"HSE06": 0.91, "HISS": 0.85, "r²SCAN": 0.63, "r²SCAN+rVV10": 0.36, "RPBE": 1.38}}, "agreement_of_the_functionals": {"spread_of_the_barrier": "0.25 eV, or 13% of HSE06's barrier", "all_give_the_reaction_energy_one_sign": true}, "paths": {"HSE06": {"distance_along_it_angstrom": [0.0, 2.61, 4.56, 6.36, 8.68, 10.32, 12.58], "uncorrected_energy_eV": [0.0, 1.88, 0.61, 0.24, 0.18, 0.18, 0.21], "lengths_angstrom": {"Ge93–H194": [1.53, 2.04, 3.03, 3.26, 4.57, 5.18, 5.08], "Ge93–N195": [2.44, 1.95, 1.84, 1.84, 1.85, 1.82, 1.82], "H194–H198": [2.55, 1.05, 0.74, 0.74, 0.74, 0.74, 0.74], "N195–H198": [1.01, 1.28, 2.43, 2.99, 3.66, 4.77, 3.94]}}, "r²SCAN": {"distance_along_it_angstrom": [0.0, 2.5, 4.26, 6.09, 8.4, 10.47, 12.66], "uncorrected_energy_eV": [0.0, 1.83, 0.65, 0.32, 0.18, 0.3, 0.22], "lengths_angstrom": {"Ge93–H194": [1.53, 2.0, 2.9, 3.22, 4.29, 5.11, 5.06], "Ge93–N195": [2.5, 1.96, 1.85, 1.82, 1.85, 1.82, 1.83], "H194–H198": [2.53, 1.04, 0.74, 0.74, 0.74, 0.74, 0.74], "N195–H198": [1.01, 1.3, 2.41, 3.0, 3.9, 4.53, 3.92]}}}, "hydrogen's_vibrations_in_r²SCAN": {"moving_atoms_with_all_others_held": ["H194", "H198"], "harmonic_modes_per_cm": {"start": [465, 809, 839, 1249, 2087, 3424], "top": ["1564i", 395, 700, 1349, 1515, 1691], "end": [219, 261, 305, 420, 450, 4404]}, "zero_point_energy_to_add_eV": {"barrier": {"H": -0.2, "D": -0.141}, "reverse_barrier": {"H": -0.025, "D": -0.018}, "reaction_energy": {"H": -0.174, "D": -0.123}}}, "rates": {"about": "Estimates as (kT/h) exp(−barrier/kT), with any zero-point term above, and with no entropy or tunnelling. They are for atoms that already lie as at that end, so the supply of a reactant isn't in them. A barrier under 0.15 eV has none, nor has a path with no top between its ends, or an end that is held or that lies over a dip. The isotope ratio is from the harmonic partition functions of the modes above. An error of 0.1 eV is a factor of 18 at 125 °C, and of 6 at 400 °C.", "forward at 125 °C": {"log10_per_second": {"HSE06": -8.3, "HISS": -10.2, "r²SCAN": -7.8, "r²SCAN+rVV10": -7.7, "RPBE": -7.1}, "spread_in_decades": 3.1, "rate_over_that_with_D_for_every_moving_H": 5.6}, "forward at 400 °C": {"log10_per_second": {"HSE06": 0.6, "HISS": -0.6, "r²SCAN": 0.9, "r²SCAN+rVV10": 0.9, "RPBE": 1.3}, "spread_in_decades": 1.9, "rate_over_that_with_D_for_every_moving_H": 2.9}, "reverse at 125 °C": {"log10_per_second": {"HSE06": -7.8, "HISS": -9.9, "r²SCAN": -7.1, "r²SCAN+rVV10": -6.9, "RPBE": -7.7}, "spread_in_decades": 3.0, "rate_over_that_with_D_for_every_moving_H": 2.5}, "reverse at 400 °C": {"log10_per_second": {"HSE06": 0.9, "HISS": -0.4, "r²SCAN": 1.3, "r²SCAN+rVV10": 1.4, "RPBE": 1.0}, "spread_in_decades": 1.8, "rate_over_that_with_D_for_every_moving_H": 2.2}}, "electrons_in_HSE06": {"gap of Ge, eV": 0.67, "start": {"iao_charges": {"H194": -0.03, "N195": -0.78, "H196": 0.29, "H197": 0.3, "H198": 0.3, "Ge93": 0.15}}, "top": {"iao_charges": {"H194": -0.24, "N195": -0.75, "H196": 0.3, "H197": 0.31, "H198": 0.23, "Ge93": 0.3}}, "end": {"iao_charges": {"H194": -0.02, "N195": -0.87, "H196": 0.3, "H197": 0.31, "H198": 0.01, "Ge93": 0.35}}}, "ends_in_HSE06": {"start": [{"atom": "H194", "bonds_angstrom": {"Ge93": 1.528}}, {"atom": "N195", "bonds_angstrom": {"H196": 1.009, "H198": 1.011, "H197": 1.011}, "bond_angles_degrees": [109.1, 109.6, 110.3]}, {"atom": "H196", "bonds_angstrom": {"N195": 1.009}}, {"atom": "H197", "bonds_angstrom": {"N195": 1.011}}, {"atom": "H198", "bonds_angstrom": {"N195": 1.011}}, {"atom": "Ge93", "bonds_angstrom": {"H194": 1.528, "Ge87": 2.452, "Ge82": 2.47, "Ge97": 2.478}, "bond_angles_degrees": [91.8, 104.4, 107.1, 109.1, 119.0, 121.5]}], "end": [{"atom": "H194", "bonds_angstrom": {"H198": 0.744}}, {"atom": "N195", "bonds_angstrom": {"H197": 1.012, "H196": 1.013, "Ge93": 1.817}, "bond_angles_degrees": [108.4, 111.8, 117.2]}, {"atom": "H196", "bonds_angstrom": {"N195": 1.013}}, {"atom": "H197", "bonds_angstrom": {"N195": 1.012}}, {"atom": "H198", "bonds_angstrom": {"H194": 0.744}}, {"atom": "Ge93", "bonds_angstrom": {"N195": 1.817, "Ge97": 2.426, "Ge87": 2.429, "Ge82": 2.475}, "bond_angles_degrees": [90.9, 105.6, 111.2, 113.1, 115.8, 119.9]}]}, "near_atoms_in_HSE06_angstrom": {"start": {"H198": [-0.91, 0.9, 0.75], "H194": [0.5, 0.08, -1.22], "N195": [-1.4, 1.24, -0.07], "H197": [-1.13, 2.2, -0.24], "H196": [-2.39, 1.18, 0.09], "Ge93": [-0.83, -0.47, -1.72], "O182": [1.52, 1.89, -0.3], "O139": [-1.35, 0.32, 2.79], "Ge97": [-2.15, -1.95, -0.24], "O133": [1.05, 1.58, 2.48], "O134": [-3.04, -0.78, 0.75], "Ge127": [1.35, 2.74, 1.21], "O183": [-1.32, -2.95, 0.96], "O150": [1.53, -2.95, -0.51], "O164": [-0.11, 3.7, 0.98], "Ge87": [0.29, -1.9, -3.36], "O146": [2.8, -1.91, 1.83], "Ge118": [-2.99, -0.16, 2.37], "Ge112": [-0.38, 1.58, 3.5], "Ge94": [2.03, 2.55, -1.86], "Ge82": [-2.37, 0.91, -3.06], "Ge122": [2.32, -3.37, 0.98], "O170": [-2.41, 3.87, -1.21], "Ge119": [-1.41, 4.11, 2.09], "O185": [1.08, -4.32, 1.74], "O158": [-4.32, 2.09, -0.29], "Ge90": [-3.61, 2.68, -1.81], "O135": [-4.03, 1.23, 2.4], "O144": [-3.04, 3.81, 1.6], "Ge115": [-4.28, 2.62, 1.38], "O157": [0.06, 1.22, 5.12], "O186": [-1.25, -3.26, 3.98], "Ge95": [-1.29, 5.12, -1.83], "O152": [3.21, -0.4, 4.6], "Ge124": [-2.48, -2.19, 4.64], "Ge108": [-0.31, -0.21, 6.04], "O142": [1.05, -1.3, 5.97]}, "top, those over 0.1 Å from the start": {"H198": [0.0, 0.0, 0.0], "H194": [0.42, -0.93, -0.27], "N195": [-0.85, 0.86, -0.41], "H197": [-0.5, 1.77, -0.7], "H196": [-1.75, 0.97, 0.04], "Ge93": [-1.0, -0.59, -1.69], "O182": [1.67, 1.87, -0.32], "Ge97": [-2.29, -2.05, -0.23], "O134": [-3.0, -0.71, 0.69], "O183": [-1.46, -3.04, 0.98], "O150": [1.58, -3.25, -0.54], "O164": [-0.13, 3.53, 0.92], "Ge87": [0.4, -1.77, -3.29], "Ge82": [-2.48, 0.88, -3.08], "O185": [1.01, -4.26, 1.82]}, "end, those over 0.1 Å from the start": {"H198": [1.04, -1.36, 3.21], "H194": [0.35, -1.61, 3.12], "N195": [-0.22, 0.07, -0.24], "H197": [-0.01, -0.62, 0.48], "H196": [0.61, 0.63, -0.39], "Ge93": [-0.99, -0.69, -1.69], "O182": [1.72, 1.92, -0.32], "Ge97": [-2.36, -2.1, -0.27], "O134": [-3.1, -0.77, 0.63], "O183": [-1.42, -3.0, 0.94], "O164": [-0.17, 3.58, 0.87], "Ge87": [0.39, -1.86, -3.32], "Ge118": [-2.98, -0.17, 2.25], "Ge112": [-0.37, 1.53, 3.41], "Ge119": [-1.44, 4.03, 2.01], "O157": [0.07, 1.16, 5.04]}}, "other_routes_in_r²SCAN": ["Its top lies 0.84 eV under the given one's, and in it Ge97–N195 also breaks."], "run_times": ["r²SCAN relaxation in our DFT code (193 atoms): 119 s on 16 vCPUs (AMD EPYC).", "r²SCAN single point with a search for lower states in our DFT code, 4 runs (193 to 197 atoms): 159 to 333 s each on 16 vCPUs (AMD EPYC, Intel Xeon).", "sketches of the reaction's routes from a model of springs: 3 s on 2 vCPUs (AMD EPYC).", "searches for saddles and their ends with a learned potential, and not DFT (197 atoms): 152 s on one shared H100.", "r²SCAN single point in our DFT code, 3 runs (197 atoms): 90 to 119 s each on 16 vCPUs (Intel Xeon, Intel Xeon 6975P-C).", "r²SCAN relaxation of a reaction's end in our DFT code, 6 runs (197 atoms): 136 to 263 s each on 16 vCPUs (AMD EPYC, Intel Xeon, Intel Xeon Platinum 8488C).", "r²SCAN elastic band in our DFT code, 2 runs (197 atoms): 1,171 to 1,216 s each on 32 vCPUs (AMD EPYC).", "HSE06 relaxation in our DFT code (193 atoms): 317 s on 32 vCPUs (AMD EPYC).", "HSE06 single point with a search for lower states in our DFT code (193 atoms): 48 s on one H200.", "HSE06 relaxation of a reaction's end in our DFT code, 2 runs (197 atoms): 254 to 304 s each on 32 vCPUs (AMD EPYC).", "HSE06 elastic band in our DFT code (197 atoms): 4,601 s on 32 vCPUs (AMD EPYC).", "HSE06 single point with a search for lower states in our DFT code, 3 runs (197 atoms): 856 to 949 s each on 32 vCPUs (AMD EPYC).", "HISS single point with a search for lower states in our DFT code, 3 runs (197 atoms): 1,170 to 2,312 s each on 32 vCPUs (AMD EPYC, Intel Xeon).", "HISS single point with a search for lower states in our DFT code (193 atoms): 60 s on one H200.", "RPBE single point with a search for lower states in our DFT code, 4 runs (193 to 197 atoms): 126 to 256 s each on 16 vCPUs (AMD EPYC, AMD EPYC 9755).", "r²SCAN+rVV10 single point with a search for lower states in our DFT code, 4 runs (193 to 197 atoms): 174 to 278 s each on 16 vCPUs (AMD EPYC).", "r²SCAN displacements of hydrogen in our DFT code, 3 runs (197 atoms): 513 to 954 s each on 16 vCPUs (AMD EPYC, AMD EPYC 9755, Intel Xeon Platinum 8488C)."]}